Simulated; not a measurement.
{"formula": "AgInGeS4", "space_group": "I-4", "property": "piezoelectric response", "method": {"name": "r²SCAN, from the Berry phases and stresses of strained cells, the Born charges and the vibrations at Γ, at 0 K", "program": "dft", "known_error": "In our tests of r²SCAN on three crystals like wurtzite, d₃₃ was 2 to 20% from the measured one, and a soft crystal's coefficients, or those whose electrons' and atoms' parts largely cancel, can be much further off."}, "notes": ["The coefficients are the independent ones of one domain, in Voigt's notation, with x along a and y in the plane of a and b. e is for a held strain, and d for a free crystal. Both change sign in the inverted crystal.", "The remaining notes are on the crystal's structure and ground state.", "r²SCAN puts Cu's and Ag's filled d levels too high, so such a compound's gap is typically 0.6 to 1.1 eV too narrow, and can close."], "values": {"largest_longitudinal_e_C_per_m2": 0.26, "largest_longitudinal_d_pC_per_N": 5.2, "largest_shear_d_pC_per_N": 9.6, "size_of_hydrostatic_d_pC_per_N": 0.0, "largest_longitudinal_g_mV_m_per_N": 63.2, "largest_thickness_coupling_k2_percent": 1.2, "largest_shear_thickness_coupling_k2_percent": 2.9, "largest_clamped_film_e31f_C_per_m2": 0.25, "largest_harvesting_figure_GPa": 0.81, "e_C_per_m2": {"e14": 0.24, "e15": -0.04, "e31": -0.07, "e36": 0.17}, "d_pC_per_N": {"d14": 9.4, "d15": -1.7, "d31": -3.3, "d36": 6.5}, "elastic_constants_GPa": {"C11": 50.6, "C12": 25.1, "C13": 28.6, "C33": 49.9, "C44": 25.1, "C66": 28.1, "C16": 1.6}}, "structure": {"cell": {"a": 5.607, "c": 10.465}, "sites": [["Ag", "2a", 0, 0, 0], ["In", "2c", 0, 0.5, 0.25], ["Ge", "2b", 0, 0, 0.5], ["S", "8g", 0.2065, 0.2424, 0.6277]], "relaxed_in": "r²SCAN", "starting_structure": "a calculated one, made by putting other elements into a structure from the Materials Project or the Crystallography Open Database and relaxing it with the learned potential PET-OMat"}, "ground_state": {"method": "r²SCAN", "program": "dft", "energy_above_hull_meV_per_atom": 0, "magnetic_order": "none"}, "notes_on_the_results": {"notes": ["The longitudinal e is largest in size along (x, y, z) = (0.50, 0.64, 0.58), at +0.26 C/m². Of that, −0.56 comes from the electrons with the atoms held, and +0.82 from the atoms' shifts.", "A plate's most nearly longitudinal thickness vibration has a coupling k² of up to 1.2%, with the plate's normal along (x, y, z) = (0.48, 0.67, 0.56). Along it, the static permittivity with the cell held is 9.1, and the stiffness against stretching is 69 GPa. A shear thickness vibration's k² is up to 2.9%, with the normal along (x, y, z) = (0.64, 0.77, 0.00). Its motion is along (x, y, z) = (0.00, 0.00, 1.00), with an e of 0.24 C/m² in size and a stiffness at zero field of 25.1 GPa. The static permittivity along that normal is 8.7.", "In a film that its substrate holds in the plane, the transverse coefficient e₃₁,f, which is the charge on its faces for a stretch in the plane, is up to 0.25 C/m² in size, with the film's normal along (x, y, z) = (0.98, 0.00, 0.18). With that normal, e₃₁,f is +0.25 C/m² for a stretch along (x, y, z) = (−0.13, 0.72, 0.69), against −0.20 for one across that. Of the +0.25, −0.46 comes from the electrons with the atoms held, and +0.71 from the atoms' shifts. The harvesting figure e₃₁,f²/ε is up to 0.81 GPa, with the normal along (x, y, z) = (0.98, 0.00, 0.17), where the film's relative permittivity is 8.8.", "In size, the largest longitudinal d is 5.2 pC/N, along (x, y, z) = (0.46, 0.67, 0.58). The largest voltage coefficient g of a plate with electrodes on its faces, which is d over the free crystal's permittivity, both along its normal, is 63.2 mV m/N, along (x, y, z) = (0.47, 0.68, 0.56). The largest shear coefficient of any cut is 9.6 pC/N in size, with the field along (x, y, z) = (0.64, 0.77, 0.00), and the shear in a plane that contains the field. The crystal isn't polar, so an equal pressure on all sides gives no polarisation."]}, "run_times": {"this_property": ["r²SCAN DFPT Γ-point phonons, permittivity and Born charges with their ground state (7 atoms, 5×5×5 k-mesh, further k-points of its own for the field's response): 31 s on 16 vCPUs (Intel Xeon).", "r²SCAN single point with Berry-phase polarisation, 5 runs (7 atoms, 6×6×6 k-mesh): 14 to 39 s each on 4 vCPUs (Intel Xeon), summing to 2.4 min.", "Together these used 18 vCPU-minutes."]}}